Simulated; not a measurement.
{"formula": "NaSn2VCl8", "space_group": "P2/m", "property": "electric field gradients and quadrupole couplings", "method": {"name": "r²SCAN+U+rVV10 (U = 1 eV on V)", "program": "dft", "known_error": "In our tests on 74 crystals, none a known magnet or with a U, 83 quadrupole couplings lay typically 10% from the measured ones, but small ones can be far off, and in four salts with nearly degenerate d orbitals Fe's Mössbauer splittings were mostly 1.6 to 3 times too large."}, "notes": ["The gradients are for atoms at rest. Vzz is the tensor's principal value of largest size. A coupling is the size of eQVzz/h, for the isotope's tabulated quadrupole moment Q (Stone, IAEA, INDC(NDS)-0833, 2021). A site's number counts its element's sites in the structure's order.", "Spin–orbit coupling is left out, which can move the gradients at and beside Sn. In our tests it moved some heavy elements' by next to nothing, and Bi's in Bi₂Se₃ by over half.", "The gradients are those of the magnetic state, whose order, uneven filling of the orbitals or slight distortion can give a site a gradient or an asymmetry that the structure's symmetry forbids. Where it makes a site's atoms differ, the largest is given. An NQR line leaves out the hyperfine field of that order, which would split it.", "The remaining notes are on the crystal's structure and ground state.", "In our tests on five chlorides and bromides, the gap in r²SCAN with a U was up to 1.5 eV too narrow.", "r²SCAN+U+rVV10 can choose the wrong magnetic order, or give one to a crystal that really has none."], "caution": "The crystal's structure or ground state is in some doubt; see the notes after the results.", "values": {"sites": {"Na": {"Vzz_1e21_V_per_m2": 0.99, "asymmetry": 0.66, "isotope": "23Na", "quadrupole_coupling_size_MHz": 2.49, "highest_NQR_line_MHz": 1.33}, "Sn": {"Vzz_1e21_V_per_m2": -5.6, "asymmetry": 0.08}, "V": {"Vzz_1e21_V_per_m2": -6.52, "asymmetry": 0.66, "isotope": "51V", "quadrupole_coupling_size_MHz": 8.19, "highest_NQR_line_MHz": 1.67}, "Cl1": {"Vzz_1e21_V_per_m2": -9.27, "asymmetry": 0.38, "Vzz_axis": "at 88° to its shortest bond (to Sn)", "isotope": "35Cl", "quadrupole_coupling_size_MHz": 18.3, "highest_NQR_line_MHz": 9.37}, "Cl2": {"Vzz_1e21_V_per_m2": 10.2, "asymmetry": 0.16, "Vzz_axis": "towards a neighbouring V", "isotope": "35Cl", "quadrupole_coupling_size_MHz": 20.2, "highest_NQR_line_MHz": 10.1}, "Cl3": {"Vzz_1e21_V_per_m2": 10.6, "asymmetry": 0.51, "Vzz_axis": "at 16° to its shortest bond (to V)", "isotope": "35Cl", "quadrupole_coupling_size_MHz": 21.0, "highest_NQR_line_MHz": 10.9}}}, "structure": {"cell": {"a": 6.17, "b": 7.706, "c": 6.62, "beta": 93.14}, "sites": [["Na", "1a", 0, 0, 0], ["Sn", "2l", 0.5, 0.2636, 0.5], ["V", "1b", 0, 0.5, 0], ["Cl", "2m", 0.273, 0, 0.645], ["Cl", "2n", 0.1858, 0.5, 0.7005], ["Cl", "4o", 0.2383, 0.2729, 0.1355]], "relaxed_in": "r²SCAN+U+rVV10 (U = 1 eV on V)", "starting_structure": "a calculated one from the Alexandria database"}, "ground_state": {"method": "r²SCAN+U+rVV10", "program": "dft", "energy_above_hull_meV_per_atom": 62, "magnetic_order": "antiferromagnetic"}, "notes_on_the_results": {"notes": ["By Löwdin's projections, Cl1's p orbital along the axis of Vzz holds 1.94 electrons, and the two across it 1.75 each on average; Cl2's p orbital along the axis of Vzz holds 1.70 electrons, and the two across it 1.88 each on average; Cl3's p orbital along the axis of Vzz holds 1.72 electrons, and the two across it 1.91 each on average. These counts move charge from anions to cations, so they compare only between sites with like neighbours, and to about 0.03 electron. In our tests an imbalance of under 0.2 electron followed the gradient poorly.", "The remaining notes are on the crystal's structure and ground state.", "The electrons with a U may settle in several states, and this is the lowest that a search found in this cell."]}, "run_times": {"this_property": ["r²SCAN+U+rVV10 single point with electric field gradients (24 atoms, 63 k-points, spin-polarised): 2.0 min on 16 vCPUs (Intel Xeon).", "r²SCAN+U+rVV10 single point (24 atoms, 63 k-points, spin-polarised): 4.0 min on 16 vCPUs (Intel Xeon).", "Together these used 97 vCPU-minutes."]}}